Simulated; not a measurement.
{"formula": "Na4AgBr5", "space_group": "R-3m", "property": "electric field gradients and quadrupole couplings", "method": {"name": "r²SCAN+rVV10", "program": "dft", "known_error": "In our tests on 74 crystals, 83 quadrupole couplings of various elements lay typically 10% from the measured ones, and within 25% four times in five, though small ones can be far off."}, "notes": ["The gradients are for atoms at rest. Vzz is the tensor's principal value of largest size. A coupling is the size of eQVzz/h, for the isotope's tabulated quadrupole moment Q (Stone, IAEA, INDC(NDS)-0833, 2021). A site's number counts its element's sites in the structure's order.", "The remaining notes are on the crystal's structure and ground state.", "r²SCAN+rVV10 puts Cu's and Ag's filled d levels too high, so such a compound's gap is typically 1 to 2 eV too narrow, and can close."], "structure": {"cell": {"a": 4.157, "c": 50.525}, "sites": [["Na", "6c", 0, 0, 0.2004], ["Na", "6c", 0, 0, 0.3987], ["Ag", "3a", 0, 0, 0], ["Br", "3b", 0, 0, 0.5], ["Br", "6c", 0, 0, 0.0991], ["Br", "6c", 0, 0, 0.3016]], "relaxed_in": "r²SCAN+rVV10", "starting_structure": "a calculated one from the Alexandria database"}, "values": {"sites": {"Na1": {"Vzz_1e21_V_per_m2": -0.013, "asymmetry": 0.0, "isotope": "23Na", "quadrupole_coupling_size_MHz": 0.032, "highest_NQR_line_MHz": 0.016}, "Na2": {"Vzz_1e21_V_per_m2": 0.0}, "Ag": {"Vzz_1e21_V_per_m2": 0.76, "asymmetry": 0.0}, "Br1": {"Vzz_1e21_V_per_m2": 0.23, "asymmetry": 0.0, "Vzz_axis": "along c", "isotope": "79Br", "quadrupole_coupling_size_MHz": 1.69, "highest_NQR_line_MHz": 0.843}, "Br2": {"Vzz_1e21_V_per_m2": 0.25, "asymmetry": 0.0, "Vzz_axis": "along c", "isotope": "79Br", "quadrupole_coupling_size_MHz": 1.88, "highest_NQR_line_MHz": 0.942}, "Br3": {"Vzz_1e21_V_per_m2": -1.95, "asymmetry": 0.0, "Vzz_axis": "along c", "isotope": "79Br", "quadrupole_coupling_size_MHz": 14.5, "highest_NQR_line_MHz": 7.27}}}, "ground_state": {"method": "r²SCAN+rVV10", "program": "dft", "energy_above_hull_meV_per_atom": 6, "magnetic_order": "none"}, "notes_on_the_results": {"notes": ["By Löwdin's projections, Br1's p orbital along the axis of Vzz holds 1.92 electrons, and the two across it 1.92 each on average; Br2's p orbital along the axis of Vzz holds 1.92 electrons, and the two across it 1.92 each on average; Br3's p orbital along the axis of Vzz holds 1.89 electrons, and the two across it 1.88 each on average. These counts move charge from anions to cations, so they compare only between sites with like neighbours, and to about 0.03 electron. In our tests an imbalance of under 0.2 electron followed the gradient poorly.", "At Na2, Vzz is under 0.005 in size, and is counted as zero."]}, "run_times": {"this_property": ["r²SCAN+rVV10 single point with electric field gradients (10 atoms, 196 k-points): 22 s on 4 vCPUs (Intel Xeon).", "r²SCAN+rVV10 single point (10 atoms, 196 k-points): 27 s on 4 vCPUs (Intel Xeon).", "Together these used 3.3 vCPU-minutes."]}}